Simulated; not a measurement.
{"formula": "Ba2Hg", "space_group": "I4/mmm", "property": "optical response and colour of a metal", "method": {"name": "r²SCAN+rVV10", "program": "dft", "known_error": "In our tests on 21 metals, its reflectance near 633 nm missed the measured one by 4 percentage points in the median, but by 19 to 28 in copper, TiN and AuAl₂, and in an earlier test by 38 in VN."}, "notes": ["The spectrum is that of independent particles, without local fields or spin–orbit coupling. The free electrons' damping isn't calculated, but taken as 0.1 eV. The transitions between bands are smeared by 0.1 eV, and their lifetimes, which would smooth peaks and dips, are left out.", "A reflectance is a flat surface's at normal incidence, and the colour is that of its mirror reflection in daylight. They and ε are means over polarisations. The film is free-standing and has that mean ε, and the sunlight is AM1.5G. The sphere is far smaller than the wavelength, and a value for a range is a mean over photon energy. The dip is the lowest clear local minimum from 390 to 750 nm, and its place is only rough.", "Local fields would change ε most for light polarised perpendicular to its layers.", "The lowest plasmon is taken as the first energy at which ε₁ rises through zero with an ε₂ under 2, or under 5 if that zero is sharp. The strongest peak of energy loss can lie far higher."], "structure": {"cell": {"a": 4.181, "c": 15.185}, "sites": [["Ba", "4e", 0, 0, 0.3725], ["Hg", "2a", 0, 0, 0]], "relaxed_in": "r²SCAN+rVV10", "starting_structure": "a measured one from the Crystallography Open Database"}, "values": {"unscreened_plasma_energy_of_free_electrons_eV": 3.6, "least_unscreened_plasma_energy_over_polarisations_eV": 3.26, "polarisation_of_plasmon_and_onset": "across c", "lowest_plasmon_eV": 6.24, "interband_onset_eV": null, "reflectance_percent": {"450 nm": 49, "550 nm": 54, "633 nm": 60, "650 nm": 62}, "permittivity_at_633_nm": {"ε1": -6.8, "ε2": 9.2}, "dip_in_reflectance": {"wavelength_nm": 480, "reflectance_percent": 45}, "interband_ε2": {"0.5 eV": 27, "0.75 eV": 27, "1 eV": 22, "1.25 eV": 18, "1.5 eV": 18, "2 eV": 8.7, "3 eV": 4.0, "5 eV": 2.8}, "plasmonic_quality_−ε1/ε2_at_633_nm": 0.73, "colour_CIELAB": {"L*": 79, "a*": 3, "b*": 5, "C*": 6}, "sunlight_absorbed_by_an_opaque_piece_percent": 42, "daylight_through_a_10_nm_film_percent": 46, "width_of_hyperbolic_range_eV": 0.0, "absorption_of_a_small_sphere_in_water_um2_per_um3": {"400 to 700 nm": 40, "700 to 1350 nm": 7.6}, "mean_interband_ε2_from_800_to_2500_nm": 22}, "ground_state": {"method": "r²SCAN+rVV10", "program": "dft", "energy_above_hull_meV_per_atom": 0, "magnetic_order": "none"}, "notes_on_the_results": {"notes": ["The free electrons' plasma energy is 3.60 eV (3.8 across c and 3.3 along c). The plasmon is given for light polarised across c, where the crystal conducts best. With the transitions between bands, the lowest plasmon lies at 6.24 eV, where that polarisation's ε₁ rises through zero and ε₂, with the free electrons' part, is 1.4. By axis, the lowest plasmons are: 6.24 eV across c and 6.87 eV (a zero at 3.71 eV is too damped) along c.", "Up to 8 eV, the mean ε₂ of the transitions between bands has a local peak of 4.2 at 3.9 eV. For light polarised across c, the ε₂ of the transitions between bands is already over 1 at 0.3 eV, the lowest energy that is looked at, so no onset is given. A clear window, in which it stays under 1 just above the plasmon, is looked for only where the plasmon lies under 5 eV.", "At 633 nm, depending on the polarisation, it reflects 62% across c and 57% along c, a contrast of 5 points.", "Between 0.5 and 5 eV, a small sphere of it in water absorbs with its most prominent peak at 3.12 eV, where its cross-section for each volume is 106 μm² per μm³ and ε is −3.2 + 2.3i for the polarisation that absorbs most. The sphere's plasmon needs ε₁ near −3.5 and a small ε₂.", "From 4.32 eV to 5.40 eV, ε₁ is negative for one polarisation and positive for another, and that is the widest of several such stretches. But to count as hyperbolic it has to be larger in size than ε₂ in both, and no such range is 0.05 eV wide. Within that stretch it comes nearest at 5.27 eV, where ε is −0.91 + 2.7i across c and 1.2 + 3.7i along c.", "The remaining notes are on the crystal's structure and ground state.", "An estimate puts this formula's other structure higher. It rests on a stored DFT result in the DFT code's r²SCAN, shifted by a fit to the scale of the DFT code's r²SCAN+rVV10. Only the shift depends on a structure that a learned potential relaxed."]}, "run_times": {"this_property": ["r²SCAN+rVV10 single point with independent-particle optics (3 atoms, 512 k-points, 45 empty bands): 3.1 min on 4 vCPUs (AMD EPYC)."]}}